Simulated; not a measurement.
{"formula": "AuAlS2", "space_group": "Ibam", "property": "relaxed structure and formation energy", "method": {"name": "r²SCAN+rVV10", "program": "our DFT code", "known_error": "On layered crystals in our tests, it missed measured formation enthalpies by 0.08 eV per atom and volumes by 1.9% on average. Its competing phases and elements may have used any of our builds. Put on one zero, their energies agreed within 0.13 meV per atom in nine of ten, but about one magnetic run in fifty ended in another state."}, "notes": ["A learned potential took the relaxation's first steps, and DFT finished it. No distortion of lower symmetry was looked for, except any that an order of spins or orbitals brings, so the crystal may be unstable against one.", "The values with spin–orbit coupling rest on a further run, with no atom moved. All the others leave it out. In our tests on six compounds, our DFT code and VASP differed by 0.01 eV per atom on average in the coupling's effect on the formation energy.", "The hull is built from a list of measured and predicted phases of these elements, in the same method. Most of those were relaxed by a learned potential and then loosely by DFT, which in a few left the potential's cell as it was.", "In our tests the cohesive energies of 22 transition metals missed by 0.4 eV per atom on average, and a compound carries its elements' errors in proportion.", "The formation energy is relative to fcc Au, fcc Al and orthorhombic S₈.", "The gap in r²SCAN+rVV10 is typically 20 to 30% too narrow, by our tests.", "With spin–orbit coupling a gap in r²SCAN+rVV10 is usually too narrow, so it needn't be nearer the real one than the gap without."], "values": {"formation_energy_eV_per_atom": -0.801, "energy_above_hull_meV_per_atom": 47, "cohesive_energy_eV_per_atom": 4.23, "band_gap_eV": 1.63, "gap_is_direct": false, "least_direct_gap_eV": 2.01, "density_g_per_cm3": 5.61, "volume_Å3_per_atom": 21.32, "magnetic_order": "none", "formation_energy_with_spin_orbit_eV_per_atom": -0.79, "band_gap_with_spin_orbit_eV": 1.38, "least_direct_gap_with_spin_orbit_eV": 1.76, "dimensions_of_bonding": 2, "is_polar": false, "nearest_neighbours_Å": {"Al–S": 2.28, "Au–S": 2.34}, "neighbours": {"Au": "2 S at 2.34 Å (180° apart) and 2 Au at 3.00 Å [2 more S at 3.45 Å]", "Al": "4 S at 2.28 Å [AlS₄ tetrahedron, angles 98 to 117°]", "S": "2 Al at 2.28 Å and 1 Au at 2.34 Å"}, "shortest_distances_of_other_pairs_Å": {"Al–Al": 3.0, "Au–Al": 3.52}, "lowest_mixture_of_other_formulas": [{"formula": "Al2S3", "space_group": "I4_1/amd", "share_of_atoms": 0.625, "formation_energy_eV_per_atom": -1.26, "structure_is_from": "the Materials Project"}, {"formula": "AuS", "space_group": "C2/m", "share_of_atoms": 0.25, "formation_energy_eV_per_atom": -0.089, "structure_is_from": "our own calculations"}, {"formula": "Au", "share_of_atoms": 0.125}], "energy_above_that_mixture_meV_per_atom": 9}, "structure": {"cell": {"a": 6.362, "b": 8.949, "c": 5.991}, "sites": [["Au", "4c", 0, 0, 0], ["Al", "4b", 0.5, 0, 0.25], ["S", "8j", 0.1879, 0.362, 0]], "relaxed_in": "r²SCAN+rVV10", "before_relaxation": {"source": "a calculated one from the Alexandria database", "space_group": "Ibam", "cell": {"a": 6.356, "b": 10.313, "c": 6.066}, "sites": [["Au", "4c", 0, 0, 0], ["Al", "4b", 0.5, 0, 0.25], ["S", "8j", 0.1865, 0.3781, 0]]}}, "notes_on_the_results": {"notes": ["Through its 4 S, Al shares edges with 2 Al. That count leaves out Au.", "The strongest bonds, judged by their lengths, form layers, and the shortest contact between those is Au–S at 3.45 Å.", "The crystal lies 47 meV per atom above another structure of this formula, one from OQMD in space group R-3m. That structure has a formation energy of −0.848 eV per atom and 19.1 Å³ per atom, and is listed with 4 atoms in its primitive cell. On its own mesh of k-points, that structure's gap is 2.1 eV in r²SCAN+rVV10.", "No moments survive from a start with parallel spins.", "The band gap is indirect, from the zone-boundary point k = (0, 1, 0) to Γ. The least direct gap lies at the zone-boundary point k = (0, 1, 0). Here k is in the reciprocal axes of the conventional cell."]}, "run_times": {"relaxation_and_ground_state": ["The learned potential PET-MAD, first guess at the structure, which DFT may not use (8 atoms): 12 s on 4 vCPUs (Intel Xeon).", "Our DFT code, r²SCAN+rVV10 single point, 2 runs (8 atoms): 4 s (45 k-points) and 9 s (48 k-points, spin-polarised) on 4 vCPUs.", "Our DFT code, r²SCAN+rVV10 relaxation (8 atoms, 48 k-points, 7 steps): 11 s on 4 vCPUs (Intel Xeon).", "Our DFT code, r²SCAN+rVV10 relaxation (8 atoms, 288 k-points, 5 steps): 8 s on 16 vCPUs (AMD EPYC).", "Our DFT code, r²SCAN+rVV10 single point with band energies, 2 runs (8 atoms, 4×4×4 k-mesh): 5 s (bands at 8 k-points) and 10 s (bands at 76 k-points) on 4 vCPUs (AMD EPYC).", "Our DFT code, r²SCAN+rVV10+SOC single point with band energies, 2 runs (8 atoms, 45 k-points): 7 s (bands at 10 k-points) and 7 s (with a search for the band edges over many further k-points) on 16 vCPUs (AMD EPYC).", "Together these used 9.3 vCPU-minutes."]}}